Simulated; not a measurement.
{"formula": "TlAuCl2", "space_group": "R-3m", "property": "refractive index and optical absorption", "method": {"name": "r²SCAN with spin–orbit coupling, by independent particles, with the shift that would give HSE06's gap without the coupling, and without excitons, local fields or phonons", "program": "dft", "known_error": "In our tests it missed 15 measured gaps of compounds of Tl, Pb or Bi by 0.4 eV on average, mostly too low, and eight refractive indices were 4% too high."}, "notes": ["Each transition is smeared by 0.1 eV, which limits how well an onset is placed.", "In our tests on five halides of Tl or Pb, HSE06's gap with the coupling was 0.4 to 1.0 eV narrower than the measured one.", "The remaining notes are on the crystal's structure and ground state.", "In our tests on compounds of Rh, Ir, Pd, Pt or Au with oxygen or a halogen, the gap in r²SCAN+rVV10 was typically 30 to 50% narrower than HSE06's, which may itself be too wide.", "With spin–orbit coupling a gap in r²SCAN+rVV10 is usually too narrow, so it needn't be nearer the real one than the gap without."], "caution": "The crystal's structure or ground state is in some doubt; see the notes after the results.", "structure": {"cell": {"a": 4.123, "c": 25.678}, "sites": [["Tl", "3a", 0, 0, 0], ["Au", "3b", 0, 0, 0.5], ["Cl", "6c", 0, 0, 0.4115]], "relaxed_in": "r²SCAN+rVV10", "starting_structure": "a calculated one from the Alexandria database"}, "values": {"refractive_index_at_long_wavelengths": 2.05, "electronic_permittivity": 4.2, "refractive_index_at_589_nm": 2.14, "refractive_index_at_589_nm_by_polarisation": {"across c": 2.04, "along c": 2.34}, "birefringence_at_long_wavelengths": 0.277, "birefringence_at_589_nm": 0.299, "abbe_number": 14, "onset_of_direct_absorption_at_1_per_μm_eV": 3.43, "onset_above_band_gap_eV": 0.47, "onset_of_direct_absorption_at_10_per_μm_eV": 3.59, "direct_absorption_at_589_nm_per_μm": 0, "efficiency_of_an_ideal_solar_cell_0.5_μm_thick_by_direct_absorption_percent": 1.3}, "ground_state": {"method": "r²SCAN+rVV10", "program": "dft", "energy_above_hull_meV_per_atom": 168, "magnetic_order": "none"}, "notes_on_the_results": {"notes": ["Every transition is moved up by 0.80 eV, which without the coupling would make the least direct gap 3.84 eV, as in HSE06. The coupling narrows r²SCAN's least direct gap by 0.41 eV, to 2.63 eV, which the shift makes 3.43 eV. It narrows r²SCAN's band gap by 0.32 eV, and the same change turns the 3.28 eV in HSE06 into 2.96 eV.", "The polarisations' onsets lie close together: their spread, from where one reaches 1 per μm to where all do, is 0.02 eV.", "Up to 10 eV, the mean ε₂, smoothed by 0.1 eV, has peaks of 3.2 at 3.9 eV, 5.6 at 6.3 eV and 3.7 at 8.7 eV.", "Sunlight (AM1.5G) offers 2.1 mA/cm² above the band gap of 2.96 eV, of which a film 500 nm thick on a mirror, with no reflection at its front, absorbs 0.5 by direct transitions. With only the radiative loss of a perfect absorber with that gap, a film's efficiency would be 1.3%. With so indirect a gap a real film also absorbs with a phonon's help, as silicon does, and could be far more efficient.", "Without the coupling, by the same functional and shift, absorption would reach 1 per μm at 3.84 eV, which is 0.56 eV above its band gap of 3.28 eV; the index at 589 nm would be 2.10; the Abbe number would be 17.0; a film's efficiency would be 0.1%.", "The remaining notes are on the crystal's structure and ground state.", "The crystal's relaxation moved far from the starting structure."]}, "run_times": {"this_property": ["r²SCAN single point, 2 runs (4 atoms): 5 s (100 k-points) and 8 s (392 k-points) on 4 vCPUs (Intel Xeon).", "r²SCAN single point with band energies, 4 runs (4 atoms, 100 k-points): from 4 s (bands at 15 k-points) to 8 s (bands at 51 k-points) on 4 vCPUs (Intel Xeon), summing to 24 s.", "HSE06 single point with band energies (4 atoms, 100 k-points, bands at 3 k-points): 12 s on 16 vCPUs (AMD EPYC).", "r²SCAN+SOC single point with band energies (4 atoms, 100 k-points, with a search for the band edges over many further k-points): 6 s on 16 vCPUs (Intel Xeon).", "r²SCAN+SOC single point with independent-particle optics (4 atoms, 196 k-points, 24,500-point k-mesh for the optics, 92 bands): 6.9 min on 16 vCPUs (Intel Xeon).", "r²SCAN single point with independent-particle optics (4 atoms, 196 k-points, 24,500-point k-mesh for the optics, 46 bands): 85 s on 16 vCPUs (Intel Xeon).", "r²SCAN single point with independent-particle optics (4 atoms, 196 k-points, 46 bands, k·p interpolation between the k-points): 19 s on 4 vCPUs (Intel Xeon).", "Together these used 2.4 vCPU-hours."]}}